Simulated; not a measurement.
{"series": "A free film of polar orthorhombic (Pca2₁) Hf0.5Zr0.5O2 with (111) faces, 3 layers of cations thick, at its crystal's own lattice, with 4 × (H2O taken up) on each face of the cell", "what_changes": "what cancels the polarisation's bound charge", "about": "These values are gathered from the members' own records, and the series may have further members that aren't given here. A pair of members is compared in the methods that have both. The methods disagree on it if two put it in opposite orders, each by more than any stated margin, and it's otherwise too close to tell if one is within that margin. Signs are counted likewise. A percentage is null where the mean size is within the margin. Agreement between methods doesn't show that they're right.", "quantities": [{"quantity": "the film's energy over the compound's usual crystal, against free H2O at 0 K, in meV per cation", "methods_and_checks": [{"for": ["nothing"], "about": "Single points, in VASP unless another code is named, on r²SCAN+rVV10 structures that the learned potential PET-MAD searched, at 0 K with static nuclei. One-shot HSE06 is HSE06's energy and levels on r²SCAN+rVV10's orbitals, without self-consistency. r²SCAN+rVV10's adsorption energies of water, with no vibrations, against 10 heats measured on oxides' powders: 39% off on average (our mark is 25%), and 10 are too large in size; the changes between them are 59% off (mark 50%), and 26 of 33 go the right way. This missed our marks. r²SCAN+rVV10's adsorption energies of water and ammonia, with no vibrations, against 6 from thermal desorption off single faces of TiO2 and MgO: 24% off on average (our mark is 25%), and 5 are too large in size; the changes between them are 40% off (mark 50%), and 6 of 6 go the right way. This met our marks. r²SCAN+rVV10's surface energies with water, against 7 measured on powders: 62% off on average (our mark is 25%), and 0 are too large in size; the changes between them are 92% off (mark 50%), and 13 of 17 go the right way. This missed our marks. A search with twice the effort, from another seed, found a lower form, by over 0.02 J/m², in 3 of 34 films with an ending or moved ions that keep their phase. The largest gain was 0.09 J/m², or 8% of their mean surface energy. The records give the forms so found, but a film with no such start may have missed as much."}, {"for": ["1 × (H⁺ taken off on the polarisation's positive face and H⁺ added on its negative one)"], "about": "Single points, in VASP unless another code is named, on r²SCAN+rVV10 structures that the learned potential PET-MAD searched, at 0 K with static nuclei. One-shot HSE06 is HSE06's energy and levels on r²SCAN+rVV10's orbitals, without self-consistency. It hasn't been checked against measurements. A search with twice the effort, from another seed, found a lower form, by over 0.02 J/m², in 3 of 34 films with an ending or moved ions that keep their phase. The largest gain was 0.09 J/m², or 8% of their mean surface energy. The records give the forms so found, but a film with no such start may have missed as much."}], "members": [{"member": "nothing", "note": "Its faces have over 11 μC/cm² of uncancelled charge. Some of its molecules are on no cation, and its levels depend on how those are turned, so they aren't compared.", "r²SCAN+rVV10": -76.1, "r²SCAN": -76.1, "PBEsol": -106.1, "LDA": -271.6, "one-shot HSE06": -6.0, "HSE06": -9.3}, {"member": "1 × (H⁺ taken off on the polarisation's positive face and H⁺ added on its negative one)", "note": "Some of its molecules are on no cation, and its levels depend on how those are turned, so they aren't compared.", "r²SCAN+rVV10": -105.3, "r²SCAN": -103.8, "PBEsol": -139.3, "LDA": -303.6, "one-shot HSE06": -28.1, "HSE06": -31.2}], "agreement": {"margin": 3.0, "all methods": {"on_each_member's_sign": {"agree": 2, "disagree": 0}, "on_each_pair's_order": {"agree": 1, "disagree": 0}}, "r²SCAN against r²SCAN+rVV10": {"on_each_member's_sign": {"agree": 2, "disagree": 0}, "on_each_pair's_order": {"agree": 1, "disagree": 0}, "mean_difference": 0.75, "mean_absolute_difference_as_percent_of_the_mean_size": 0.8, "mean_absolute_difference_in_changes_between_members_as_percent_of_their_mean_size": 5.1}, "PBEsol against r²SCAN+rVV10": {"on_each_member's_sign": {"agree": 2, "disagree": 0}, "on_each_pair's_order": {"agree": 1, "disagree": 0}, "mean_difference": -32.0, "mean_absolute_difference_as_percent_of_the_mean_size": 35.3, "mean_absolute_difference_in_changes_between_members_as_percent_of_their_mean_size": 13.7}, "LDA against r²SCAN+rVV10": {"on_each_member's_sign": {"agree": 2, "disagree": 0}, "on_each_pair's_order": {"agree": 1, "disagree": 0}, "mean_difference": -197.0, "mean_absolute_difference_as_percent_of_the_mean_size": 217.1, "mean_absolute_difference_in_changes_between_members_as_percent_of_their_mean_size": 9.6}, "one-shot HSE06 against r²SCAN+rVV10": {"on_each_member's_sign": {"agree": 2, "disagree": 0}, "on_each_pair's_order": {"agree": 1, "disagree": 0}, "mean_difference": 73.6, "mean_absolute_difference_as_percent_of_the_mean_size": 81.2, "mean_absolute_difference_in_changes_between_members_as_percent_of_their_mean_size": 24.3}, "HSE06 against r²SCAN+rVV10": {"on_each_member's_sign": {"agree": 2, "disagree": 0}, "on_each_pair's_order": {"agree": 1, "disagree": 0}, "mean_difference": 70.4, "mean_absolute_difference_as_percent_of_the_mean_size": 77.7, "mean_absolute_difference_in_changes_between_members_as_percent_of_their_mean_size": 25.0}}}, {"quantity": "the polar shift in the film's middle, as a percentage of the crystal's", "methods_and_checks": ["Single points, in VASP unless another code is named, on r²SCAN+rVV10 structures that the learned potential PET-MAD searched, at 0 K with static nuclei. One-shot HSE06 is HSE06's energy and levels on r²SCAN+rVV10's orbitals, without self-consistency. It hasn't been checked against measurements. A search with twice the effort, from another seed, found a lower form, by over 0.02 J/m², in 3 of 34 films with an ending or moved ions that keep their phase. The largest gain was 0.09 J/m², or 8% of their mean surface energy. The records give the forms so found, but a film with no such start may have missed as much. With hydrogen on the faces, the levels depend on which of several nearly tied arrangements is lowest. In 33 of our first 94 watered films with several forms, those within 0.1 eV of each other differed by over 0.5 eV in the vacuum's step, and by up to 1.9 eV, or 30% of an ionisation energy."], "members": [{"member": "nothing", "note": "Its faces have over 11 μC/cm² of uncancelled charge. Some of its molecules are on no cation, and its levels depend on how those are turned, so they aren't compared.", "r²SCAN+rVV10": 74.0}, {"member": "1 × (H⁺ taken off on the polarisation's positive face and H⁺ added on its negative one)", "note": "Some of its molecules are on no cation, and its levels depend on how those are turned, so they aren't compared.", "r²SCAN+rVV10": 100.0}]}]}